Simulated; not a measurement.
{"formula": "SrV2O6", "space_group": "Pnma", "property": "core-level shift in X-ray photoemission", "of": {"line": "Sr 3d", "reference": "strontium, in space group 225"}, "method": {"name": "r²SCAN without spin–orbit coupling, with a core electron taken out of one atom in a supercell of 108 atoms, and the valence electrons relaxed (ΔSCF). Our own script subtracts the reference crystal's result", "program": "VASP 6.6.1, with our DFT code and pydefect 0.10.1 for a charged supercell's images", "known_error": "In our tests on 16 lines of oxides with a gap, 11 shifts were 0.4 to 1.5 eV above the measured ones, by 1.1 on average, and the others, which were Ti's and those of the narrow-gap Bi₂O₂Se, were up to 0.8 below them."}, "notes": ["The hole leaves the supercell charged. The screening part includes a correction of +0.42 eV for its periodic images, with the electrons' permittivity of 3.9 to 4.9 that our DFT code gives in r²SCAN.", "Counted from the valence band's top, as the known error's measurements of such crystals are too, a shift tells as much of that top as of the atom's charge. Counted from the Fermi level, as most spectra are, the line would lie higher by up to that top's real distance from the conduction band. The top is r²SCAN's, whose error differs between kinds of state, so a small shift between two crystals with unlike tops may be the functional's.", "A positive shift is a higher binding energy than the reference's. The initial-state part is from the level's depth in the ground state, and the screening part is positive where the hole is screened less well than in the reference. Satellites, vibrations and surfaces are left out.", "The level's depth is from the crystal's own cell, and the screening part from two runs of the supercell with the same settings, with the hole and without. There the hole's atom is a species of its own, and the others may have softer PAW files.", "The reference was calculated at its measured structure.", "The remaining notes are on the crystal's structure and ground state.", "In our tests on thirteen oxides of pentavalent V, the gap in r²SCAN was from 13% narrower than the measured one to 30% wider, and more often wider."], "structure": {"cell": {"a": 9.688, "b": 3.645, "c": 12.72}, "sites": [["Sr", "4c", 0.1338, 0.25, 0.1175], ["V", "4c", 0.0025, 0.25, 0.6327], ["V", "4c", 0.2427, 0.25, 0.4065], ["O", "4c", 0.0336, 0.25, 0.4036], ["O", "4c", 0.171, 0.25, 0.6082], ["O", "4c", 0.2818, 0.25, 0.284], ["O", "4c", 0.308, 0.25, 0.9306], ["O", "4c", 0.3927, 0.25, 0.4749], ["O", "4c", 0.4744, 0.25, 0.7399]], "relaxed_in": "r²SCAN", "starting_structure": "a measured one from the Crystallography Open Database"}, "values": {"binding_energy_from_the_valence_band_top_eV": 130.68, "binding_energy_shift_eV": -3.52, "initial_state_part_eV": -5.29, "screening_part_eV": 1.77, "counted_from": "the valence band's top", "reference_counted_from": "the Fermi level"}, "ground_state": {"method": "r²SCAN", "program": "our DFT code", "energy_above_hull_meV_per_atom": 0, "magnetic_order": "none"}, "run_times": {"this_property": ["Our DFT code, r²SCAN DFPT permittivity and Born charges with their ground state (36 atoms, 20 k-points, further k-points of its own for the field's response): 26 s on 16 vCPUs (AMD EPYC).", "pydefect, image-charge correction: 1 s on 4 vCPUs (AMD EPYC).", "Its runs, timed or not, include those on its reference."]}}